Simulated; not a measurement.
{"formula": "LaTiTaO6", "space_group": "Pna2_1", "property": "Bader charges", "method": {"name": "r²SCAN, with Bader's analysis of the density", "program": "our DFT code", "known_error": "In our tests on over 100 crystals, our DFT code's and VASP's mean charges of an element differed by 0.01 e in the median, and by about 0.3 e at most, in perchlorates, where our DFT code's match a calculation with all the electrons."}, "notes": ["Sites are numbered by element in the order of the structure's list, and are given only where an element's atoms differ by 0.05 e or more.", "A Bader charge is not an oxidation state: in a salt it's usually smaller, and in an alloy it also counts how the atoms share the space.", "Our own script averages the atoms' charges, and gives any maximum of the density on a bond between two like atoms of a non-metal or metalloid to those atoms.", "The values leave out spin–orbit coupling.", "The remaining notes are on the crystal's structure and ground state.", "In a wide-gap oxide of Ti, V, Nb, Ta, Mo or W, the gap in r²SCAN is typically 0 to 15% below the measured edge of absorption, by our tests."], "structure": {"cell": {"a": 10.974, "b": 5.46, "c": 7.556}, "sites": [["La", "4a", 0.0412, 0.0425, 0], ["Ti", "4a", 0.1424, 0.535, 0.256], ["Ta", "4a", 0.1456, 0.5374, 0.7448], ["O", "4a", 0.025, 0.2751, 0.2842], ["O", "4a", 0.0279, 0.2705, 0.7136], ["O", "4a", 0.1248, 0.6475, 0.4974], ["O", "4a", 0.1439, 0.4601, 0.0003], ["O", "4a", 0.2087, 0.8663, 0.1955], ["O", "4a", 0.2133, 0.8694, 0.8024]], "relaxed_in": "r²SCAN", "starting_structure": "a calculated one from the Materials Project"}, "values": {"mean_charges_e": {"La": 2.23, "Ti": 2.36, "Ta": 3.01, "O": -1.27}, "charges_of_unlike_sites_e": {"O1": -1.3, "O2": -1.3, "O3": -1.25, "O4": -1.26, "O5": -1.25, "O6": -1.24}, "mean_basin_volumes_Å3": {"La": 17.8, "Ti": 7.0, "Ta": 9.1, "O": 13.2}}, "ground_state": {"method": "r²SCAN", "program": "our DFT code", "energy_above_hull_meV_per_atom": 0, "magnetic_order": "none"}, "run_times": {"this_property": ["Our DFT code, r²SCAN single point with Bader charges (36 atoms, 96 k-points): 32 s on 16 vCPUs (AMD EPYC)."]}}